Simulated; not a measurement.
{"subject": "Diffusion of one Cu adatom on Ni(111) under 3% of biaxial tension", "series": ["Adatoms on Ni(111) under 3% of biaxial tension, in which the adatom changes", "Cu adatoms on Ni(111), under strain, in which the biaxial strain changes"], "substrate": "The cell has Ni₆₄ and one adatom, in 10.35 × 10.35 Å at 60°, and is 22.0 Å high. It was cut from the fcc crystal (a = 3.554 Å in RPBE), with close-packed rows along x, and its lowest 32 atoms are held. In RPBE the slab's moments of over 0.3 μB are all parallel. The clean slab was relaxed in each semilocal method, also from one random shake, which found nothing lower by over 0.02 eV. No other reconstruction was tried, whatever the real face does.", "method": {"RPBE": "Plane-wave PAW in the DFT code, with a cutoff of 420 eV (the middle of a smooth one), 3 × 3 k-points centred on Γ, Gaussian smearing of 0.15 eV extrapolated to zero, and a dipole correction. Spin is collinear, with a free moment. Each site and saddle is converged to 0.03 eV/Å on DFT's own forces, and each saddle's DFT curvature along its path is negative or nearly zero, unless a doubt says otherwise. Forces had an SCF tolerance of 1e-6 eV an atom, which is looser than the default. Each energy had the default, and the program's search for lower electronic states. In a magnetic slab that search keeps the order of the slab's moments.", "r²SCAN+rVV10": "Converged in the same way at its own lattice constant (-2.5%), with a cutoff of 510 eV. Its points began at RPBE's, and it had no search of its own for other sites or paths.", "search": "The learned potential PET-OMat-S v1.0.0, corrected to this case's 9 RPBE points, proposed the structures. From 6 unlike places it found 2 sites and traced 1 path between sites, and 4 exchanges with one surface atom, of which DFT followed the lowest if it came within about 0.6 eV of the hops. Every energy here is DFT's, but which sites a saddle joins, and the stability of each point in other directions, rest on that corrected potential. An exchange that DFT didn't follow can still end far below the adatom's lowest site.", "left_out": "The energies have no zero-point or thermal part, and no spin–orbit coupling. The cell is neutral, and the surface has no defects but those named."}, "known_errors": ["No measurement on a strained, capped, alloyed or partly covered metal was compared. Against 87 measured barriers on flat faces, mostly of metals, r²SCAN+rVV10's median error is 26% (0.08 eV), more often too high than too low, which misses our mark of 20%. Between cases that share an adatom or a substrate and differ by over 0.1 eV, it has the right order in 169 of 186 pairs, with a mean error of 47% of the mean difference. The measurements have errors too, and those of different laboratories sometimes differ severalfold. On the 67 that all three have, the median errors are 25% in r²SCAN+rVV10, 26% in PBEsol and 19% in RPBE.", "Against 26 measured adsorption energies of metal atoms, nearly all on metals, r²SCAN+rVV10's median error is 26% (0.53 eV; always guessing the measured median gives 15%), and it binds too strongly in 21. That misses our mark of 10%.", "A harder search from other starts, begun on another potential, was made for 24 random cases of this sort. It changed none of 31 barriers by over 0.03 eV, and 2 more had a value in only one of the searches. Rearranged structures are only met by chance, and it met one over 0.1 eV below the usual search's lowest in 1 of those cases. In one its lowest site was 1.6 eV (20%) higher.", "In 15 random cases on flat metals, two more layers with a finer k-mesh and more vacuum changed barriers by a mean of 0.01 eV (2% of their mean size) and at most 0.03 eV, and adsorption energies by a mean of 0.04 eV (1% or less of their mean size) and at most 0.14 eV. In 1 case the larger cell gave no barrier. In one more the two cells' lowest sites were unlike structures, 2.8 eV apart.", "In 11 random cases on flat metals, a wider cell changed barriers by a mean of 0.01 eV (3% of their mean size) and at most 0.07 eV, and adsorption energies by a mean of 0.04 eV (1% of their mean size) and at most 0.11 eV. In one more the two cells' lowest sites were unlike structures, 1.1 eV apart."], "meanings": "An adsorption energy is from the clean slab and the free atom, and is negative where the atom binds. A barrier for hopping is the highest saddle on the lowest route that was found from the adatom's lowest site to a copy of it, less that site's energy. A structure counts as rearranged, and not as a site, if an atom of the slab has left its place, or if the adatom lies over 2 Å below where it would touch the slab from above (by covalent radii).", "energies_eV": {"barrier for hopping, in the easiest direction": {"RPBE": 0.072, "r²SCAN+rVV10": 0.101}, "adsorption energy": {"RPBE": -2.543, "r²SCAN+rVV10": -3.343}}, "rates_per_second": {"about": "At 25, 100, 250 and 400 °C, for crossing one copy of that saddle from the site that its barrier counts from, by transition-state theory with no tunnelling or recrossing. Every method takes RPBE's prefactors, which treat the adatom alone, on a held slab, as a quantum harmonic oscillator. The prefactors haven't been checked against measurements, and an error of 0.1 eV in a barrier changes a rate 49-fold at 25 °C and 5.6-fold at 400 °C.", "hopping, in the easiest direction": {"prefactor": "1.8e12, 1.8e12, 1.8e12, 1.8e12 (from vibrations of 2.4, 2.5 and 5.2 THz at the site, and 3.3 and 5.2 THz across the saddle)", "RPBE": "1.1e11, 1.9e11, 3.6e11, 5.2e11", "r²SCAN+rVV10": "3.5e10, 7.8e10, 1.9e11, 3.1e11"}}, "routes_in_RPBE": {"barrier for hopping, in the easiest direction": "Routes of this height span the whole plane. On the corrected potential one of them has 2 moves, of 1.5 and 1.5 Å, and advances by (1.3, -2.2) Å."}, "sites_and_saddles_in_RPBE": {"lowest site": {"place": "an fcc hollow (above no atom of the second layer)", "nearest_neighbours_A": "2 Ni at 2.41, 1 Ni at 2.42", "height_over_the_clean_slab's_outermost_atom_A": 1.87, "most_displaced_atom_of_the_slab": "Ni, by 0.04 Å", "adatom's_Bader_charge_e": 0.04, "adatom's_Hirshfeld_moment_muB_along_the_top_layer's": 0.04, "change_in_the_work_function_eV": -0.32, "atoms_around_the_adatom_A": "Cu 0.00 0.00 0.00; Ni 0.00 1.53 -1.86; Ni -1.33 -0.77 -1.86; Ni 1.33 -0.77 -1.86; Ni -2.58 1.49 -1.85; Ni 2.58 1.49 -1.85; Ni 0.00 -2.99 -1.85; Ni -1.29 0.74 -3.85; Ni 1.30 0.74 -3.85; Ni 0.00 -1.50 -3.85"}, "saddle of the hop": {"energy_over_the_lowest_site_eV": 0.072, "place": "a bridge", "nearest_neighbours_A": "2 Ni at 2.35, 1 Ni at 2.81", "height_over_the_clean_slab's_outermost_atom_A": 1.87, "most_displaced_atom_of_the_slab": "Ni, by 0.09 Å", "adatom's_Bader_charge_e": 0.04, "adatom's_Hirshfeld_moment_muB_along_the_top_layer's": 0.03, "change_in_the_work_function_eV": -0.31, "adatom's_rough_share_of_the_motion_along_the_path": 0.99, "atoms_around_the_adatom_A": "Cu 0.00 0.00 0.00; Ni -1.38 0.04 -1.90; Ni 1.38 0.04 -1.90; Ni 0.00 -2.15 -1.81; Ni 0.00 2.22 -1.82; Ni -2.60 -2.21 -1.86; Ni 2.60 -2.21 -1.86; Ni 0.00 -0.70 -3.86; Ni -2.60 2.29 -1.87; Ni 2.60 2.29 -1.87"}, "other site 1": {"energy_over_the_lowest_site_eV": 0.019, "place": "an hcp hollow (above an atom of the second layer)", "nearest_neighbours_A": "1 Ni at 2.41, 2 Ni at 2.42", "height_over_the_clean_slab's_outermost_atom_A": 1.88, "most_displaced_atom_of_the_slab": "Ni, by 0.04 Å", "adatom's_Bader_charge_e": 0.04, "adatom's_Hirshfeld_moment_muB_along_the_top_layer's": 0.03, "change_in_the_work_function_eV": -0.31, "atoms_around_the_adatom_A": "Cu 0.00 0.00 0.00; Ni 1.33 0.76 -1.87; Ni -1.32 0.76 -1.87; Ni 0.00 -1.53 -1.87; Ni 0.00 2.98 -1.86; Ni -2.58 -1.50 -1.86; Ni 2.59 -1.50 -1.86; Ni 0.00 0.00 -3.86"}}, "clean_surface": {"work_function_eV": {"RPBE": 4.76, "r²SCAN+rVV10": 4.82}, "top_layer's_d_band_centre_from_the_Fermi_level_eV": {"RPBE": {"Ni": -1.34}}, "largest_Hirshfeld_moment_of_an_atom_muB": {"RPBE": 0.72, "r²SCAN+rVV10": 0.87}}, "free_atom": {"moment_muB": {"RPBE": 1.0, "r²SCAN+rVV10": 1.0}}, "run_times": ["r²SCAN+rVV10 relaxation of a bulk metal in the DFT code (1 atoms): 9 s on 8 vCPUs (AMD EPYC).", "r²SCAN+rVV10 relaxation of a clean slab (64 atoms): 674 s on 16 vCPUs (AMD EPYC).", "RPBE relaxation of a bulk metal in the DFT code (1 atoms): 8 s on 8 vCPUs (AMD EPYC).", "RPBE relaxation of a clean slab, 2 runs (64 atoms): 36 to 296 s each on 16 vCPUs (AMD EPYC, AMD EPYC 9755).", "search for sites and paths on the learned potential PET-OMat-S v1.0.0 (65 atoms): 86 s on 8 vCPUs (AMD EPYC).", "RPBE single points that steer the search in the DFT code, 3 runs (65 atoms): 12 to 20 s each on one H100.", "search for sites and paths on the learned potential PET-OMat-S v1.0.0, corrected to the DFT points so far, 2 runs (65 atoms): 135 to 183 s each on 8 vCPUs (AMD EPYC).", "RPBE points that settle a minimum, and its search for lower states, in the DFT code, 2 runs (65 atoms): 24 to 25 s each on one H100.", "RPBE points that settle a saddle, and its search for lower states, in the DFT code (65 atoms): 28 s on one H100.", "RPBE single point of a clean slab, with the search for lower states, in the DFT code (64 atoms): 184 s on 16 vCPUs (AMD EPYC).", "RPBE states of a free atom in the DFT code (1 atoms): 11 s on 8 vCPUs (AMD EPYC).", "RPBE single points for the adatom's vibrations in the DFT code, 2 runs (65 atoms): 23 to 25 s each on one H100.", "r²SCAN+rVV10 single point of a clean slab, with the search for lower states, in the DFT code (64 atoms): 1,028 s on 16 vCPUs (AMD EPYC).", "r²SCAN+rVV10 states of a free atom in the DFT code (1 atoms): 30 s on 8 vCPUs (AMD EPYC).", "r²SCAN+rVV10 points that settle a minimum, and its search for lower states, in the DFT code, 2 runs (65 atoms): 40 to 41 s each on one H100.", "r²SCAN+rVV10 points that settle a saddle, and its search for lower states, in the DFT code (65 atoms): 52 s on one H100."]}